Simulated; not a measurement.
{"formula": "ThOSe", "space_group": "P4/nmm", "property": "point defect", "of": {"defect": "interstitial H"}, "method": {"name": "DD-RSH-CAM supercell at one k-point, with the atoms held where r²SCAN left them after a search in PBEsol, and corrected for its size", "program": "VASP 6.6.1, with our DFT code for the band gap and the permittivities, and pydefect 0.10.1 for the correction", "known_error": "Hydrogen's levels were 0.13 eV from measured ones on average in eight semiconductors."}, "notes": ["Charges from +1 to −1 were calculated, in a supercell of 48 atoms whose images lie 10.7 Å apart. There, at one mean-value k-point, away from Γ, VASP relaxed eleven defect structures with PBEsol, and then, with r²SCAN, the best at each charge that the defect held. A relaxation stops, often at its first step in the second functional, once it is predicted to gain under 4 meV more in the first or 8 meV in the second, and that gain is counted. One that runs out of steps may have up to 50 meV left. The size correction (after Kumagai and Oba) uses a static permittivity of 22 to 26 by axis.", "Only its likeliest places were calculated, so a lower one may have been missed. Only the nearest neighbours are listed, so longer bonds may be left out.", "The remaining notes are on the crystal's structure and ground state.", "The gap in r²SCAN is typically 20 to 30% too narrow, by our tests.", "With spin–orbit coupling a gap in r²SCAN is usually too narrow, so it needn't be nearer the real one than the gap without."], "caution": "Some of these results are doubtful; see the notes after them.", "values": {"host_band_gap_eV": 1.77, "stable_charges": [1, -1], "transition_levels": [{"charges": "+1/-1", "above_valence_band_eV": 1.47, "below_conduction_band_eV": 0.3}]}, "structure": {"origin_choice": 2, "cell": {"a": 4.038, "c": 7.071}, "sites": [["Th", "2c", 0.25, 0.25, 0.1876], ["O", "2a", 0.75, 0.25, 0], ["Se", "2c", 0.25, 0.25, 0.6384]], "relaxed_in": "r²SCAN", "starting_structure": "a measured one from the Crystallography Open Database"}, "ground_state": {"method": "r²SCAN", "program": "our DFT code", "energy_above_hull_meV_per_atom": 0, "magnetic_order": "none"}, "notes_on_the_results": {"notes": ["VASP then ran DD-RSH-CAM on three of the defect's structures and on the perfect cell, with the atoms held. Those are the states that were stable in r²SCAN or might become so, and the hybrid hasn't tested any other charge. The valence-band top is the perfect cell's highest level, moved by r²SCAN's step from its k-point to the true top, and the gap of 1.8 eV is DD-RSH-CAM's by our DFT code. These values leave out spin–orbit coupling, which narrows the ground state's gap by 0.20 eV. DD-RSH-CAM's share of exact exchange falls from 100% at short range to 13% at long range, which is the inverse of the crystal's electronic permittivity, and is half way between at 0.3 Å. Where a band edge is made of f levels, DD-RSH-CAM's gap can be far too wide. In our tests of CeO₂ and ThO₂, whose f shells are empty, it is 5.0 and 7.3 eV, where HSE06 gives 3.6 and 6.1.", "As the Fermi level rises through the gap, the defect's charge goes from +1 to −1. (+1/−1) lies 1.47 eV above the valence-band top and 0.30 eV below the conduction-band bottom. It takes more than one electron at once (negative U), and there the charge 0 lies 0.29 eV higher by a hydrogen-like estimate.", "Counting from the valence-band top, the study from r²SCAN's energies, in HSE06's gap of 1.6 eV, has (+1/−1) at 1.22 eV. That puts (+1/−1) 0.39 eV below HSE06's conduction-band bottom.", "At a charge of +1, it has 1 Se at 1.54 Å. At a charge of −1, it has 2 Th at 2.10 to 2.14 Å, 2 Se at 2.29 Å and 1 O at 2.35 Å.", "Much of the conduction-band bottom lies on Th, whose 5f levels r²SCAN misplaces, so the defect's levels are less sure than usual."]}, "run_times": {"this_property": ["Our DFT code, r²SCAN DFPT permittivity and Born charges with their ground state (6 atoms, 192 k-points, further k-points of its own for the field's response): 30 s on 4 vCPUs (AMD EPYC).", "Our DFT code, RPA@r²SCAN dielectric matrix at one q-point with its ground state (6 atoms, 4 k-points, 1,035 empty bands, 150 eV screening cutoff): 7 s on 16 vCPUs (AMD EPYC).", "Our DFT code, DD-RSH-CAM single point (6 atoms, 128 k-points): 18 s on 16 vCPUs (AMD EPYC).", "Our DFT code, r²SCAN single point (6 atoms, 72 k-points): 6 s on 4 vCPUs (AMD EPYC).", "Our DFT code, HSE06 single point (6 atoms, 128 k-points): 35 s on 16 vCPUs (AMD EPYC).", "Our DFT code, r²SCAN single point with band energies (6 atoms, 144 k-points, bands at 4 k-points): 7 s on 4 vCPUs (AMD EPYC).", "Our DFT code, r²SCAN DFPT Γ-point phonons, permittivity and Born charges with their ground state (6 atoms, 192 k-points, further k-points of its own for the field's response): 34 s on 16 vCPUs (AMD EPYC).", "pydefect, finite-size charge corrections, 13 runs: 2 to 3 s each on 4 vCPUs, summing to 31 s.", "Its runs, timed or not, include those on the perfect crystal, and the semilocal search for the defect's structures."]}}